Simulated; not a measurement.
{"formula": "C13H8BrClFNO", "space_group": "P-1", "property": "band gap under pressure", "method": {"name": "r²SCAN+rVV10, from cells of slightly less and more volume with the shape and atoms relaxed, at 0 K", "program": "dft", "known_error": "In our tests of r²SCAN on nine mostly stiff crystals without moments, the gap's dE/d ln V was on average 1.0 eV from the measured one and its dE/dP 7 meV per GPa, though a soft crystal's error per GPa can be many times that."}, "notes": ["Its molecules, chains or layers are only weakly bound to one another, so the modulus, and any slope per GPa, is rough.", "The remaining notes are on the crystal's structure and ground state.", "In a crystal of molecules, the gap in r²SCAN+rVV10 was typically 35 to 45% narrower than by G₀W₀ in our tests."], "structure": {"cell": {"a": 8.007, "b": 8.548, "c": 10.685, "alpha": 68.55, "beta": 68.58, "gamma": 62.59}, "sites": [["C", "2i", -0.0037, 0.3179, 0.4259], ["C", "2i", 0.047, 0.6638, 0.7921], ["C", "2i", 0.0784, 0.1572, 0.2157], ["C", "2i", 0.0856, 0.5849, 0.6863], ["C", "2i", 0.126, 0.1375, 0.4325], ["C", "2i", 0.1702, 0.0545, 0.3251], ["C", "2i", 0.2141, 0.0371, 0.5485], ["C", "2i", 0.3476, 0.5223, 0.2367], ["C", "2i", 0.35, 0.4446, 0.1427], ["C", "2i", 0.4323, 0.8444, 0.7616], ["C", "2i", 0.436, 0.7725, 0.6614], ["C", "2i", 0.4547, 0.4119, 0.3351], ["C", "2i", 0.4599, 0.2641, 0.1402], ["H", "2i", 0.0376, 0.6205, 0.4909], ["H", "2i", 0.1147, 0.5867, 0.8783], ["H", "2i", 0.1671, 0.1065, 0.6306], ["H", "2i", 0.2647, 0.6654, 0.2326], ["H", "2i", 0.3419, 0.8408, 0.4159], ["H", "2i", 0.3498, 0.9865, 0.7617], ["H", "2i", 0.4545, 0.4677, 0.4113], ["H", "2i", 0.4589, 0.21, 0.0633], ["O", "2i", 0.2942, 0.8846, 0.3275], ["N", "2i", 0.3415, 0.8737, 0.5534], ["Br", "2i", 0.1282, 0.0456, 0.0756], ["Cl", "2i", 0.241, 0.359, 0.6988], ["F", "2i", 0.2403, 0.5488, 0.05]], "relaxed_in": "r²SCAN+rVV10", "starting_structure": "a measured one from the Crystallography Open Database"}, "values": {"gap_slope_with_pressure_meV_per_GPa": -120, "gap_slope_with_log_volume_eV": 1.31, "least_direct_gap_slope_with_log_volume_eV": 1.24, "hydrostatic_bulk_modulus_GPa": 11.0}, "ground_state": {"method": "r²SCAN+rVV10", "program": "dft", "energy_above_hull_meV_per_atom": 312, "band_gap_eV": 2.31, "magnetic_order": "none"}, "notes_on_the_results": {"notes": ["With 2% less and more volume (steps of 0.02 in ln V), and the shape and atoms relaxed, the pressure changes by +0.24 and −0.20 GPa, which is a bulk modulus of 11.0 GPa. Each 1% of volume changes a by 0.29%, b by 0.27% and c by 0.33%, and the angles too.", "The r²SCAN+rVV10 gap changes by −27 meV when squeezed and by +26 meV when stretched, so dE/d ln V is 1.31 eV and dE/dP is −119.9 meV per GPa.", "The least direct gap changes by −26 meV when squeezed and by +24 meV when stretched, so its dE/d ln V is 1.24 eV and its dE/dP is −112.9 meV per GPa.", "The remaining notes are on the crystal's structure and ground state.", "Its volume ends 7% smaller than in the measured structure from which it began. The calculation leaves out thermal and zero-point expansion."]}, "run_times": {"this_property": ["r²SCAN+rVV10 relaxation in a fixed cell, 11 runs (52 atoms, 80 k-points): from 35 s (1 step) to 3.2 min (10 steps) on 16 vCPUs (Intel Xeon), summing to 18 min.", "r²SCAN+rVV10 single point with band energies, 3 runs (52 atoms, bands at 55 k-points): from 16 s (18 k-points) to 34 s (3×3×3 k-mesh) on 16 vCPUs (Intel Xeon), summing to 76 s.", "Together these used 5.1 vCPU-hours."]}}